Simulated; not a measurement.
{"formula": "Mn2Pd2Au5", "space_group": "Cc", "property": "orbital make-up of the electronic states", "method": {"name": "r²SCAN, with Löwdin's projections of the states", "program": "our DFT code", "known_error": "In our tests on 61 crystals, our DFT code and VASP agreed within 0.05 eV on a centre and 1 point on a share nine times in ten, but another choice of orbitals often changes a share by 10 to 60% of itself, and typically moves a centre by 0.1 eV, or by 0.3 for an early metal's d and 0.7 for a metal's p."}, "notes": ["Our DFT code projects the states on free atoms' orbitals, made orthogonal by Löwdin's method, and our own script averages over energy, so counts and shares are approximate.", "A shell's centre is the mean energy of the middle 80% of its filled states, over all its element's atoms, and its marks are the means around their 10% and 90% points. Its count includes its share of the bonds, so a formally empty shell has one too.", "Energies are from the Fermi level, and states are counted down to −12 eV. A shell may have gaps between its marks, so its centre is a mean and needn't be a level. Weight in a distant band can pull a mark far out, and the centre too.", "Densities of states are of both spins, and are converged to about 5%, except beside narrow peaks and in dips. Those at the Fermi level are averaged over about 0.1 eV, so beside a steep edge they take in its tail.", "These states are calculated without spin–orbit coupling, which would split Au 5d.", "The remaining notes are on the crystal's structure and ground state.", "r²SCAN can give a metal moments that are too large, or that the real one lacks, and can choose the wrong order."], "caution": "Some of these results are doubtful; see the notes after them.", "structure": {"cell": {"a": 12.562, "b": 8.488, "c": 5.689, "beta": 103.53}, "sites": [["Mn", "4a", 0, 0.1612, 0], ["Mn", "4a", 0.1754, 0.3326, 0.8144], ["Pd", "4a", 0.0064, 0.1691, 0.5019], ["Pd", "4a", 0.338, 0.1678, 0.6583], ["Au", "4a", 0.0084, 0.4941, 0.9837], ["Au", "4a", 0.1658, 0.0072, 0.834], ["Au", "4a", 0.1699, 0.329, 0.3172], ["Au", "4a", 0.3396, 0.1678, 0.1561], ["Au", "4a", 0.3402, 0.4981, 0.6601]], "relaxed_in": "r²SCAN", "starting_structure": "a calculated one from the Alexandria database"}, "values": {"filled_shells": {"Mn 3d": {"electrons_per_atom": 5.4, "centre_eV": -3.58, "lower_mark_eV": -5.6, "upper_mark_eV": -1.9}, "Pd 4d": {"electrons_per_atom": 9.5, "centre_eV": -2.67, "lower_mark_eV": -5.3, "upper_mark_eV": -1.4}, "Au 5d": {"electrons_per_atom": 9.7, "centre_eV": -4.73, "lower_mark_eV": -6.4, "upper_mark_eV": -2.5}}, "states_at_the_fermi_level_per_eV_per_atom": 0.25, "mean_states_per_eV_per_atom_in_ranges_from_the_fermi_level": {"−1.5 to 0 eV": 0.44, "−0.3 to 0 eV": 0.26, "0 to 0.3 eV": 0.3, "0 to 1.5 eV": 0.44}, "shares_at_the_fermi_level_percent": {"Pd 4d": 15, "Mn 3d": 15, "Au 5d": 13, "the rest": 57}, "states_at_the_fermi_level_per_eV_per_atom_of_its_element": {"Mn 3d": 0.17, "Pd 4d": 0.17, "Au 5d": 0.059}}, "ground_state": {"method": "r²SCAN", "program": "our DFT code", "energy_above_hull_meV_per_atom": 24, "magnetic_order": "antiferromagnetic"}, "notes_on_the_results": {"notes": ["Within 1.5 eV of the Fermi level the density of states, per eV and atom and averaged over about 0.1 eV, is highest (1.08) at the lower end of that range. Within 1.5 eV of the Fermi level it is lowest (0.25) at −0.05 eV.", "The rest of the states lies in shells that aren't named, such as most elements' outer s, or in no orbital, as between the atoms. At the Fermi level it is so large that the named shells are a poor description. Most metals' empty p shells aren't projected on, so their neighbours' counts and shares take in part of that weight."]}, "run_times": {"this_property": ["Our DFT code, r²SCAN single point with density of states (36 atoms, 105 k-points, 576-point k-mesh for the density of states, spin-polarised): 62 min on 16 vCPUs (Intel Xeon)."]}}